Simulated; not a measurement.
{"material": "In₀.₀₆₂₅Al₀.₉₃₇₅N/Al₀.₀₆₂₅Ga₀.₉₃₇₅N on GaN(0001)", "family": "junctions of wurtzite nitrides and oxides", "design": {"substrate": "GaN", "face": "0001", "first": "In0.0625Al0.9375N", "second": "Al0.0625Ga0.9375N"}, "junction": "In₀.₀₆₂₅Al₀.₉₃₇₅N/Al₀.₀₆₂₅Ga₀.₉₃₇₅N on GaN(0001)", "substrate": "GaN", "face": "0001", "method": "VASP. Each layer is strained to the substrate's lattice and relaxed in r²SCAN+rVV10. Its band edges are HSE06's, plus the shift that spin–orbit coupling gives the valence edge in r²SCAN. A superlattice of the two, relaxed in r²SCAN, lines them up. An alloy's conduction edge is the centre of its lowest unfolded valley.", "check_against_measurements": {"summary": "Against ten measured wurtzite junctions, all with GaN or ZnO as one side, changes in the barrier for holes were worse than predicting none. That comes from ScAlN on GaN, which missed a second-hand value (Jin et al., 2020, as quoted by Lonergan et al., 2026) by 0.79 eV. Our DFT code gives the same barrier within 0.01, and the cause is unchecked. Scandium was left out of these rules after that was seen. The other nine missed by 0.07 on average, where their measured barriers average only 0.11 and none is over 0.25, so they miss the bar too. Of four barriers for electrons, two came out at about half the measured value, and one at over twice it. Larger barriers are unchecked, and the gaps weren't scored.", "properties": {"barrier for electrons": {"bar": "missed, with only four measured junctions against the six needed, which were 0.18 eV off on barriers that average 0.33", "least_change_taken_as_resolved": "0.35 eV"}, "barrier for holes": {"bar": "missed, with an error in a change of 0.25 eV, or 0.09 without one junction with scandium, where predicting no change has 0.17 and the bar is half of that", "least_change_taken_as_resolved": "0.35 eV"}}, "failed": {"barrier for holes, counting one junction with scandium, which was then left out of the family": "an error in a change of 0.25 eV, against a bar of 0.09 and 0.17 for predicting no change"}}, "limits": "The atoms are at rest and the interfaces abrupt. Each layer is taken as coherent and uniform, whether or not it could be grown so. This method's gaps are mostly too small, by up to about 0.3 eV in cubic III–V compounds, 0.5 in cubic II–VI ones and 0.9 in ZnO, so it can close a narrow gap that is really open. On this polar face the layers' polarisation gives them fields. The barriers are the steps at the interfaces, without those. An alloy's small cell can split its top valence bands without any strain, which lifts its valence edge. The small cell also mixes the valleys, so the conduction edge can lie 0.3 eV above the cell's lowest level, and is then uncertain by about 0.1. The line-up is the mean over two cuts of the alloy's cell, of which the first is shown.", "definition": "A barrier is the step in energy that a carrier meets in passing from the first layer into the second, as the mean of the superlattice's two interfaces. For electrons it is the second layer's conduction edge less the first's, and for holes the first layer's valence edge less the second's.", "barriers_eV": {"HSE06": {"electrons": -0.899, "holes": -0.47}, "HSE06 with spin–orbit coupling": {"electrons": -0.899, "holes": -0.472}}, "alignment_as_calculated": "of type I, with both carriers in the second layer", "fields_along_0001_in_the_superlattices_layers_MV_per_cm": [4.6, -4.2], "first_layer": {"material": "In0.0625Al0.9375N", "cell": "one special quasirandom structure of 32 atoms", "unstrained_a_by_Vegards_law_A": 3.129, "mean_strain_in_plane_percent": 1.69, "strain_along_growth_axis_percent": -0.89, "mean_tensile_stress_in_plane_GPa": 7.5, "mean_bond_lengths_A": {"Al–N": 1.911, "In–N": 2.098}, "band_gap_eV": {"HSE06": 4.718, "HSE06 with spin–orbit coupling": 4.718}, "HSE06_valleys_above_conduction_edge_eV": {"Γ": [0.0], "U": [1.27, 1.27, 1.27], "K": [1.58], "M": [1.94, 1.94, 1.94]}, "r2SCAN_splitting_of_top_two_valence_bands_by_strain_and_the_cells_low_symmetry_eV": 0.14, "structure_before_relaxing": {"cell_A": [[6.364, 0.0, 0.0], [-3.182, 5.511, 0.0], [0.0, 0.0, 9.933]], "symbols": ["In", "N", "Al", "N", "Al", "N", "Al", "N", "Al", "N", "Al", "N", "Al", "N", "Al", "N", "Al", "N", "Al", "N", "Al", "N", "Al", "N", "Al", "N", "Al", "N", "Al", "N", "Al", "N"], "positions_A": [[0.0, 1.837, 1.242], [0.0, 1.837, 3.104], [1.591, 0.919, 3.725], [1.591, 0.919, 0.621], [0.0, 1.837, 6.208], [0.0, 1.837, 8.071], [1.591, 0.919, 8.692], [1.591, 0.919, 5.588], [-1.591, 4.593, 1.242], [-1.591, 4.593, 3.104], [0.0, 3.674, 3.725], [0.0, 3.674, 0.621], [-1.591, 4.593, 6.208], [-1.591, 4.593, 8.071], [0.0, 3.674, 8.692], [0.0, 3.674, 5.588], [3.182, 1.837, 1.242], [3.182, 1.837, 3.104], [4.773, 0.919, 3.725], [4.773, 0.919, 0.621], [3.182, 1.837, 6.208], [3.182, 1.837, 8.071], [4.773, 0.919, 8.692], [4.773, 0.919, 5.588], [1.591, 4.593, 1.242], [1.591, 4.593, 3.104], [3.182, 3.674, 3.725], [3.182, 3.674, 0.621], [1.591, 4.593, 6.208], [1.591, 4.593, 8.071], [3.182, 3.674, 8.692], [3.182, 3.674, 5.588]]}, "structure_after_relaxing": {"cell_A": [[6.364, 0.0, 0.0], [-3.182, 5.511, 0.0], [0.0, 0.0, 9.945]], "symbols": ["In", "N", "Al", "N", "Al", "N", "Al", "N", "Al", "N", "Al", "N", "Al", "N", "Al", "N", "Al", "N", "Al", "N", "Al", "N", "Al", "N", "Al", "N", "Al", "N", "Al", "N", "Al", "N"], "positions_A": [[-0.0, 1.837, 1.216], [-0.0, 1.837, 3.35], [1.608, 0.909, 3.757], [1.719, 0.845, 0.572], [-0.0, 1.837, 6.182], [-0.0, 1.837, 8.109], [1.61, 0.907, 8.631], [1.604, 0.911, 5.653], [-1.579, 4.6, 1.208], [-1.586, 4.596, 3.134], [-0.0, 3.694, 3.757], [0.0, 3.822, 0.572], [-1.6, 4.588, 6.194], [-1.604, 4.585, 8.084], [0.0, 3.697, 8.631], [-0.0, 3.689, 5.653], [3.182, 1.823, 1.208], [3.182, 1.831, 3.134], [4.756, 0.909, 3.757], [4.645, 0.845, 0.572], [3.182, 1.847, 6.194], [3.182, 1.853, 8.084], [4.754, 0.907, 8.631], [4.76, 0.911, 5.653], [1.579, 4.6, 1.208], [1.586, 4.596, 3.134], [3.182, 3.674, 3.692], [3.182, 3.674, 0.655], [1.6, 4.588, 6.194], [1.604, 4.585, 8.084], [3.182, 3.674, 8.674], [3.182, 3.674, 5.6]]}}, "second_layer": {"material": "Al0.0625Ga0.9375N", "cell": "one special quasirandom structure of 32 atoms", "unstrained_a_by_Vegards_law_A": 3.177, "mean_strain_in_plane_percent": 0.16, "strain_along_growth_axis_percent": -0.05, "mean_tensile_stress_in_plane_GPa": 0.8, "mean_bond_lengths_A": {"Al–N": 1.897, "Ga–N": 1.948}, "band_gap_eV": {"HSE06": 3.349, "HSE06 with spin–orbit coupling": 3.346}, "HSE06_valleys_above_conduction_edge_eV": {"Γ": [0.0], "U": [2.1, 2.1, 2.1], "K": [2.98], "M": [3.01, 3.01, 3.01]}, "r2SCAN_splitting_of_top_two_valence_bands_by_strain_and_the_cells_low_symmetry_eV": 0.004, "structure_before_relaxing": {"cell_A": [[6.364, 0.0, 0.0], [-3.182, 5.511, 0.0], [0.0, 0.0, 10.326]], "symbols": ["Al", "N", "Ga", "N", "Ga", "N", "Ga", "N", "Ga", "N", "Ga", "N", "Ga", "N", "Ga", "N", "Ga", "N", "Ga", "N", "Ga", "N", "Ga", "N", "Ga", "N", "Ga", "N", "Ga", "N", "Ga", "N"], "positions_A": [[0.0, 1.837, 1.291], [0.0, 1.837, 3.227], [1.591, 0.919, 3.872], [1.591, 0.919, 0.645], [0.0, 1.837, 6.454], [0.0, 1.837, 8.39], [1.591, 0.919, 9.035], [1.591, 0.919, 5.809], [-1.591, 4.593, 1.291], [-1.591, 4.593, 3.227], [0.0, 3.674, 3.872], [0.0, 3.674, 0.645], [-1.591, 4.593, 6.454], [-1.591, 4.593, 8.39], [0.0, 3.674, 9.035], [0.0, 3.674, 5.809], [3.182, 1.837, 1.291], [3.182, 1.837, 3.227], [4.773, 0.919, 3.872], [4.773, 0.919, 0.645], [3.182, 1.837, 6.454], [3.182, 1.837, 8.39], [4.773, 0.919, 9.035], [4.773, 0.919, 5.809], [1.591, 4.593, 1.291], [1.591, 4.593, 3.227], [3.182, 3.674, 3.872], [3.182, 3.674, 0.645], [1.591, 4.593, 6.454], [1.591, 4.593, 8.39], [3.182, 3.674, 9.035], [3.182, 3.674, 5.809]]}, "structure_after_relaxing": {"cell_A": [[6.364, 0.0, 0.0], [-3.182, 5.511, 0.0], [0.0, 0.0, 10.33]], "symbols": ["Al", "N", "Ga", "N", "Ga", "N", "Ga", "N", "Ga", "N", "Ga", "N", "Ga", "N", "Ga", "N", "Ga", "N", "Ga", "N", "Ga", "N", "Ga", "N", "Ga", "N", "Ga", "N", "Ga", "N", "Ga", "N"], "positions_A": [[-0.0, 1.837, 1.282], [-0.0, 1.837, 3.179], [1.585, 0.922, 3.859], [1.556, 0.939, 0.671], [0.0, 1.837, 6.452], [-0.0, 1.837, 8.399], [1.588, 0.92, 9.043], [1.589, 0.92, 5.811], [-1.59, 4.594, 1.284], [-1.591, 4.593, 3.234], [-0.0, 3.667, 3.859], [0.0, 3.634, 0.671], [-1.589, 4.594, 6.45], [-1.588, 4.594, 8.404], [-0.0, 3.671, 9.043], [-0.0, 3.672, 5.811], [3.182, 1.836, 1.284], [3.182, 1.837, 3.234], [4.779, 0.922, 3.859], [4.808, 0.939, 0.671], [3.182, 1.835, 6.45], [3.182, 1.834, 8.404], [4.776, 0.92, 9.043], [4.775, 0.92, 5.811], [1.59, 4.594, 1.284], [1.591, 4.593, 3.234], [3.182, 3.674, 3.868], [3.182, 3.674, 0.65], [1.589, 4.594, 6.45], [1.588, 4.594, 8.404], [3.182, 3.674, 9.033], [3.182, 3.674, 5.82]]}}, "superlattice_before_relaxing": {"cell_A": [[6.364, 0.0, 0.0], [-3.182, 5.511, 0.0], [0.0, 0.0, 30.413]], "symbols": ["In", "N", "Al", "N", "Al", "N", "Al", "N", "Al", "N", "Al", "N", "Al", "N", "Al", "N", "Al", "N", "Al", "N", "Al", "N", "Al", "N", "Al", "N", "Al", "N", "Al", "N", "Al", "N", "In", "N", "Al", "N", "Al", "N", "Al", "N", "Al", "N", "Al", "N", "Al", "N", "Al", "N", "Al", "N", "Ga", "N", "Ga", "N", "Ga", "N", "Ga", "N", "Ga", "N", "Ga", "N", "Ga", "N", "Ga", "N", "Ga", "N", "Ga", "N", "Ga", "N", "Ga", "N", "Ga", "N", "Ga", "N", "Ga", "N", "Al", "N", "Ga", "N", "Ga", "N", "Ga", "N", "Ga", "N", "Ga", "N", "Ga", "N", "Ga", "N"], "positions_A": [[-0.0, 1.837, 1.216], [-0.0, 1.837, 3.35], [1.608, 0.909, 3.757], [1.719, 0.845, 0.572], [-0.0, 1.837, 6.182], [-0.0, 1.837, 8.109], [1.61, 0.907, 8.631], [1.604, 0.911, 5.653], [-1.579, 4.6, 1.208], [-1.586, 4.596, 3.134], [-0.0, 3.694, 3.757], [-0.0, 3.822, 0.572], [-1.6, 4.588, 6.194], [-1.604, 4.585, 8.084], [-0.0, 3.697, 8.631], [-0.0, 3.689, 5.653], [3.182, 1.823, 1.208], [3.182, 1.831, 3.134], [4.756, 0.909, 3.757], [4.645, 0.845, 0.572], [3.182, 1.847, 6.194], [3.182, 1.853, 8.084], [4.754, 0.907, 8.631], [4.76, 0.911, 5.653], [1.579, 4.6, 1.208], [1.586, 4.596, 3.134], [3.182, 3.674, 3.692], [3.182, 3.674, 0.655], [1.6, 4.588, 6.194], [1.604, 4.585, 8.084], [3.182, 3.674, 8.674], [3.182, 3.674, 5.6], [-0.0, 1.837, 11.161], [-0.0, 1.837, 13.295], [1.608, 0.909, 13.702], [1.719, 0.845, 10.517], [-1.579, 4.6, 11.153], [-1.586, 4.596, 13.079], [-0.0, 3.694, 13.702], [-0.0, 3.822, 10.517], [3.182, 1.823, 11.153], [3.182, 1.831, 13.079], [4.756, 0.909, 13.702], [4.645, 0.845, 10.517], [1.579, 4.6, 11.153], [1.586, 4.596, 13.079], [3.182, 3.674, 13.637], [3.182, 3.674, 10.6], [-0.0, 1.837, 16.199], [-0.0, 1.837, 18.096], [1.585, 0.922, 18.776], [1.556, 0.939, 15.588], [0.0, 1.837, 21.369], [-0.0, 1.837, 23.316], [1.588, 0.92, 23.961], [1.589, 0.92, 20.729], [-1.59, 4.594, 16.202], [-1.591, 4.593, 18.152], [-0.0, 3.667, 18.776], [-0.0, 3.634, 15.588], [-1.589, 4.594, 21.368], [-1.588, 4.594, 23.322], [-0.0, 3.671, 23.961], [-0.0, 3.672, 20.729], [3.182, 1.836, 16.202], [3.182, 1.837, 18.152], [4.779, 0.922, 18.776], [4.808, 0.939, 15.588], [3.182, 1.835, 21.368], [3.182, 1.834, 23.322], [4.776, 0.92, 23.961], [4.775, 0.92, 20.729], [1.59, 4.594, 16.202], [1.591, 4.593, 18.152], [3.182, 3.674, 18.786], [3.182, 3.674, 15.568], [1.589, 4.594, 21.368], [1.588, 4.594, 23.322], [3.182, 3.674, 23.951], [3.182, 3.674, 20.738], [-0.0, 1.837, 26.53], [-0.0, 1.837, 28.427], [1.585, 0.922, 29.107], [1.556, 0.939, 25.918], [-1.59, 4.594, 26.532], [-1.591, 4.593, 28.482], [-0.0, 3.667, 29.107], [-0.0, 3.634, 25.918], [3.182, 1.836, 26.532], [3.182, 1.837, 28.482], [4.779, 0.922, 29.107], [4.808, 0.939, 25.918], [1.59, 4.594, 26.532], [1.591, 4.593, 28.482], [3.182, 3.674, 29.116], [3.182, 3.674, 25.898]]}, "superlattice_after_relaxing": {"cell_A": [[6.364, 0.0, 0.0], [-3.182, 5.511, 0.0], [0.0, 0.0, 30.413]], "symbols": ["In", "N", "Al", "N", "Al", "N", "Al", "N", "Al", "N", "Al", "N", "Al", "N", "Al", "N", "Al", "N", "Al", "N", "Al", "N", "Al", "N", "Al", "N", "Al", "N", "Al", "N", "Al", "N", "In", "N", "Al", "N", "Al", "N", "Al", "N", "Al", "N", "Al", "N", "Al", "N", "Al", "N", "Al", "N", "Ga", "N", "Ga", "N", "Ga", "N", "Ga", "N", "Ga", "N", "Ga", "N", "Ga", "N", "Ga", "N", "Ga", "N", "Ga", "N", "Ga", "N", "Ga", "N", "Ga", "N", "Ga", "N", "Ga", "N", "Al", "N", "Ga", "N", "Ga", "N", "Ga", "N", "Ga", "N", "Ga", "N", "Ga", "N", "Ga", "N"], "positions_A": [[0.0, 1.837, 1.243], [-0.0, 1.837, 3.366], [1.608, 0.909, 3.779], [1.719, 0.844, 0.597], [0.0, 1.837, 6.203], [0.0, 1.837, 8.117], [1.611, 0.907, 8.648], [1.604, 0.911, 5.664], [-1.58, 4.599, 1.232], [-1.585, 4.596, 3.148], [-0.0, 3.693, 3.779], [-0.0, 3.822, 0.597], [-1.599, 4.588, 6.213], [-1.605, 4.585, 8.092], [0.0, 3.697, 8.648], [-0.0, 3.689, 5.664], [3.182, 1.824, 1.232], [3.182, 1.831, 3.148], [4.756, 0.909, 3.779], [4.645, 0.845, 0.597], [3.182, 1.847, 6.213], [3.182, 1.853, 8.092], [4.753, 0.907, 8.648], [4.76, 0.911, 5.664], [1.58, 4.599, 1.232], [1.585, 4.596, 3.148], [3.182, 3.674, 3.715], [3.182, 3.674, 0.685], [1.599, 4.588, 6.213], [1.605, 4.585, 8.092], [3.182, 3.674, 8.693], [3.182, 3.674, 5.611], [0.0, 1.837, 11.173], [0.0, 1.837, 13.288], [1.606, 0.91, 13.712], [1.72, 0.844, 10.522], [-1.578, 4.6, 11.168], [-1.585, 4.596, 13.084], [0.0, 3.691, 13.712], [0.0, 3.823, 10.522], [3.182, 1.822, 11.168], [3.182, 1.83, 13.084], [4.758, 0.91, 13.712], [4.644, 0.844, 10.522], [1.578, 4.6, 11.168], [1.585, 4.596, 13.084], [3.182, 3.674, 13.646], [3.182, 3.674, 10.607], [-0.0, 1.837, 16.173], [0.0, 1.837, 18.083], [1.582, 0.924, 18.761], [1.57, 0.931, 15.598], [0.0, 1.837, 21.352], [-0.0, 1.837, 23.305], [1.587, 0.921, 23.941], [1.588, 0.92, 20.721], [-1.595, 4.591, 16.209], [-1.595, 4.591, 18.16], [0.0, 3.664, 18.761], [-0.0, 3.65, 15.598], [-1.587, 4.595, 21.35], [-1.586, 4.596, 23.311], [-0.0, 3.67, 23.941], [-0.0, 3.671, 20.721], [3.182, 1.841, 16.209], [3.182, 1.841, 18.16], [4.782, 0.924, 18.761], [4.794, 0.931, 15.598], [3.182, 1.833, 21.35], [3.182, 1.831, 23.311], [4.777, 0.921, 23.941], [4.776, 0.921, 20.721], [1.595, 4.591, 16.208], [1.595, 4.591, 18.16], [3.182, 3.674, 18.786], [3.182, 3.674, 15.543], [1.587, 4.595, 21.35], [1.586, 4.596, 23.311], [3.182, 3.674, 23.917], [3.182, 3.675, 20.74], [0.0, 1.837, 26.518], [-0.0, 1.837, 28.435], [1.606, 0.91, 29.063], [1.553, 0.941, 25.907], [-1.595, 4.59, 26.495], [-1.601, 4.587, 28.446], [-0.0, 3.691, 29.063], [0.0, 3.63, 25.907], [3.182, 1.842, 26.495], [3.182, 1.849, 28.446], [4.758, 0.91, 29.063], [4.811, 0.941, 25.907], [1.595, 4.591, 26.495], [1.601, 4.587, 28.446], [3.182, 3.674, 29.106], [3.182, 3.674, 25.866]]}, "run_times": ["r²SCAN+rVV10 relaxation of a strained layer in VASP, 2 runs (32 atoms): 1,321 to 1,335 s each on 16 vCPUs (Intel Xeon).", "r²SCAN and HSE06 levels of a strained layer in VASP, 2 runs (32 atoms): 940 to 3,605 s each on 16 vCPUs (AMD EPYC).", "r²SCAN levels of a strained layer, without and with spin–orbit coupling, in VASP, 2 runs (32 atoms): 474 to 864 s each on 16 vCPUs (AMD EPYC, Intel Xeon).", "r²SCAN relaxation of the superlattice in VASP, 2 runs (96 atoms): 2,621 to 2,723 s each on 60 vCPUs (AMD EPYC)."]}